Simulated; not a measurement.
{"formula": "Rb2NaTiF6", "space_group": "Immm", "property": "orbital make-up of the electronic states", "method": {"name": "r²SCAN+U (U = 1.4 eV on Ti), with Löwdin's projections of the states", "program": "our DFT code", "known_error": "In our tests on eleven compounds of Cr to Ni, VASP's U, which acts on other orbitals than our DFT code's, gave the d states 1 to 9 points more of the valence edge, in one made the lowest empty state another band's, and moved the d states' centre up by up to 0.4 eV and the anion's p down by up to 0.6 in the five where those were compared, while another choice of orbitals often changes a share by 10 to 60% of itself."}, "notes": ["Our DFT code projects the states on free atoms' orbitals, made orthogonal by Löwdin's method, and our own script averages over energy, so counts and shares are approximate.", "A shell's centre is the mean energy of the middle 80% of its filled states, over all its element's atoms, and its marks are the means around their 10% and 90% points. Its count includes its share of the bonds, so a formally empty shell has one too.", "What a shell has below the lowest energy that is counted, as in the 2s bands of N, O and F, is left out, so its count can be short.", "Energies are from the valence-band top, and states are counted down to −12 eV, or −17 for Rb 4p. A shell may have gaps between its marks, so its centre is a mean and needn't be a level. Weight in a distant band can pull a mark far out, and the centre too.", "The U lowers the filled states of the shell that it acts on and raises the empty ones, so these figures depend on its size.", "The shares of the highest filled and the lowest empty state are means over any states that are degenerate with them. Those within 0.3 eV can differ, since a flatter band nearby can outweigh that state.", "The rest of the states lies in shells that aren't named, such as most elements' outer s, or in no orbital, as between the atoms. Most metals' empty p shells aren't projected on, so their neighbours' counts and shares take in part of that weight.", "These states are calculated without spin–orbit coupling, which would split Rb 4p.", "The remaining notes are on the crystal's structure and ground state.", "In our tests on five chlorides and bromides, the gap in r²SCAN with a U was up to 1.5 eV too narrow. We have tested no fluoride, whose gap may be several eV too narrow.", "r²SCAN+U can choose the wrong magnetic order, or give one to a crystal that really has none.", "A U can give moments to a compound with one d electron that really has none, as it does the metal SrVO₃, and VO₂, whose ions really pair.", "With a U, an order of the d orbitals can distort a crystal far more than it really does."], "caution": "The crystal's structure or ground state is in some doubt; see the notes after the results.", "structure": {"cell": {"a": 5.943, "b": 6.047, "c": 8.558}, "sites": [["Rb", "4i", 0, 0, 0.2512], ["Na", "2b", 0, 0.5, 0.5], ["Ti", "2d", 0.5, 0, 0.5], ["F", "4j", 0.5, 0, 0.2653], ["F", "8n", 0.2294, 0.2649, 0]], "relaxed_in": "r²SCAN+U (U = 1.4 eV on Ti)", "starting_structure": "a calculated one from the Materials Project"}, "values": {"filled_shells": {"Rb 4p": {"electrons_per_atom": 6.0, "centre_eV": -11.18, "lower_mark_eV": -11.3, "upper_mark_eV": -11.0}, "Ti 3d": {"electrons_per_atom": 2.0, "centre_eV": -3.75, "lower_mark_eV": -6.7, "upper_mark_eV": 0.0}, "F 2p": {"electrons_per_atom": 5.7, "centre_eV": -5.59, "lower_mark_eV": -6.6, "upper_mark_eV": -4.8}}, "shares_within_0.3_eV_of_the_valence_band_top_percent": {"Ti 3d": 83, "F 2p": 15, "the rest": 2}, "shares_within_0.3_eV_of_the_conduction_band_bottom_percent": {"Ti 3d": 88, "F 2p": 9, "the rest": 2}, "shares_of_the_highest_filled_state_percent": {"Ti 3d": 83, "F 2p": 16, "the rest": 1}, "shares_of_the_lowest_empty_state_percent": {"Ti 3d": 88, "F 2p": 8, "the rest": 4}, "other_spins_edge_below_the_valence_band_top_eV": 4.55, "other_spins_edge_above_the_conduction_band_bottom_eV": 0.62, "top_and_bottom_have_opposite_spins": false}, "ground_state": {"method": "r²SCAN+U", "program": "our DFT code", "energy_above_hull_meV_per_atom": 0, "magnetic_order": "ferromagnetic", "kind_of_order_is_decided_in_this_method": false}, "notes_on_the_results": {"notes": ["The highest energy at which Rb 4p holds most of the states is −10.99 eV, and the next band begins 3.80 eV above that.", "The remaining notes are on the crystal's structure and ground state.", "The crystal's relaxation began in space group Fm-3m with 10 atoms in the primitive cell, and didn't keep that symmetry.", "The magnetic order is undecided, since the lowest states are too close to rank with confidence.", "The gap depends on the order: in r²SCAN+U and on the same k-points, another state, with opposed spins and no net moment, has a gap that is 0.05 eV wider.", "The electrons with a U may settle in several states, and this is the lowest that a search found in this cell."]}, "run_times": {"this_property": ["Our DFT code, r²SCAN+U single point with density of states (10 atoms, 5×5×5 k-mesh, 12×12×12 k-mesh for the density of states, spin-polarised): 24 s on 16 vCPUs (AMD EPYC)."]}}